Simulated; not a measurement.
{"formula": "Hf3Co2Au", "space_group": "P4/mmm", "property": "magnetic moments under pressure", "method": {"name": "r²SCAN, from cells of slightly less and more volume with the shape and atoms relaxed, at 0 K", "program": "dft", "known_error": "In our tests of r²SCAN on three strongly magnetic metals, the net moment's fall with pressure was within 12% of the measured one in two of them, but three times too small in YFe₂, and in 29 crystals whose d ln m/d ln V was 1 or more, another meta-GGA found no magnetic order in half, and typically differed by a factor of two in the rest."}, "notes": ["The values leave out spin–orbit coupling.", "The remaining notes are on the crystal's structure and ground state.", "r²SCAN puts the magnetic metals Cr, Fe and Co too low in energy beside many of their compounds, so one that has been made can seem unstable, most of all where that element is among its competing phases.", "r²SCAN can give a metal moments that are too large, or that the real one lacks, and can choose the wrong order."], "caution": "The crystal's structure or ground state is in some doubt; see the notes after the results.", "values": {"log_moment_slope_with_log_volume": 1.44, "hydrostatic_bulk_modulus_GPa": 151}, "structure": {"cell": {"a": 3.188, "c": 10.085}, "sites": [["Hf", "1a", 0, 0, 0], ["Hf", "2g", 0, 0, 0.3127], ["Co", "2h", 0.5, 0.5, 0.1564], ["Au", "1d", 0.5, 0.5, 0.5]], "relaxed_in": "r²SCAN", "starting_structure": "a calculated one from the Alexandria database"}, "ground_state": {"method": "r²SCAN", "program": "dft", "energy_above_hull_meV_per_atom": 59, "magnetic_order": "antiferromagnetic", "kind_of_order_is_decided_in_this_method": false}, "notes_on_the_results": {"notes": ["With 2% less and more volume (steps of 0.02 in ln V), and the shape and atoms relaxed, in the same magnetic order, the pressure changes by +3.14 and −2.88 GPa, which is a bulk modulus of 151 GPa. Each 1% of volume changes a by 0.36% and c by 0.27%.", "The integral of the spin density's size, which is 0.66 μB per atom, changes by −2.85% when squeezed and by +2.93% when stretched, so d ln m/d ln V is 1.44.", "The remaining notes are on the crystal's structure and ground state.", "The magnetic order is undecided, since the lowest states are too close to rank with confidence."]}, "run_times": {"this_property": ["r²SCAN relaxation in a fixed cell, 5 runs (12 atoms, 484 k-points, spin-polarised): from 40 s (1 step) to 2.1 min (3 steps) on 16 vCPUs, summing to 6.0 min."]}}